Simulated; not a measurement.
{"material": "amorphous Si₃₀Ge₁₇Se₅₃", "family": "selector and phase-change alloys", "design": {"base": "Se", "second": "Si", "second_percent": 30, "third": "Ge", "third_percent": 17, "fourth": null, "fourth_percent": 0}, "nominal_atomic_percent": {"Ge": 17.0, "Se": 53.0, "Si": 30.0}, "method": "One cell of this glass, which learned potentials quenched from the melt and DFT then relaxed. One cell's values scatter about the glass's. The melts were cooled under a load, which was chosen to bring six trial glasses near their measured densities. So fast a quench leaves more disorder than a real glass has, and the composition may really crystallise or unmix. VASP then calculated the cells in r²SCAN+rVV10 at one k-point, without spin. A cell counts as relaxed if no force is over 0.15 eV/Å. A learned potential proposes how the ions follow a strain or a field, and directions in which it slides are pinned. That can leave one cell's modulus a fifth too high. The moduli are Voigt's averages, an upper bound. Neighbours are counted within 0.4 Å of the sum of their covalent radii but not across four-membered rings, and their means are over the atoms. The mean bond length averages each kind of bond's median. The formation energy is from the elements' crystals and molecules, whose runs had their own cutoff and k-meshes, with no correction. The electrons' responses are plain r²SCAN's. The spectrum is of independent electrons on a finer mesh, with the empty bands raised by HSE06's shift. Tauc's line is fitted where α is 100,000 to 400,000 per cm. The index is at 1550 nm, from that spectrum alone. The index leaves out the defects' absorption, below the Tauc gap or under 0.25 eV in r²SCAN. A nearly gapless cell's index can be a fifth from the others'.", "check_against_measurements": {"summary": "Against measurements on chalcogenide films and glasses, this method's mean error, and its root-mean-square error in a change, were: density 3% low and 4% (32 cases, and 1 with no value); Young's modulus 14% low and 20% (32 cases); index 7% high and 11% (18 cases); dielectric constant κ 4% high and 24% (8 cases, and 2 with no value); Tauc gap 22% low and 29% (27 cases). Over amorphous materials of all sorts, they were 1% high and 2% for 50 bond lengths, and 1% high and 13% for 53 coordination numbers. Between like materials the Tauc gap did no better than predicting no change. There were too few cases to judge dielectric constant κ. No formation energy or thermal conductivity was compared.", "properties": {"density": {"bar": "met", "least_change_taken_as_resolved": "10%"}, "Young's modulus": {"bar": "missed, with an error in a change of 20%, against a bar of 13% and 44% for predicting no change", "least_change_taken_as_resolved": "22%"}, "refractive index": {"bar": "missed, with an error in a change of 11%, against a bar of 3.5% and 22% for predicting no change", "least_change_taken_as_resolved": "13%"}, "mean bond length": {"bar": "missed, with an error in a change of 2.7% among films, against a bar of 2% and 22% for predicting no change", "least_change_taken_as_resolved": "4%"}, "mean coordination number": {"bar": "missed, with an error in a change of 13% (15% among films), against a bar of 10% and 69% for predicting no change", "least_change_taken_as_resolved": "17%"}}, "failed": {"Tauc gap, between like materials": "an error in a change of 29%, against a bar of 9% and 24% for predicting no change"}}, "atoms_in_the_cell": {"Ge": 17, "Se": 53, "Si": 30}, "density_g_per_cm3": 3.698, "youngs_modulus_gpa": 25.967, "mean_coordination": 2.84, "mean_bond_length_angstrom": 2.355, "formation_energy_ev_per_atom": -0.247, "static_dielectric_constant": 9.909, "refractive_index": 2.616, "tauc_gap_ev": 1.691, "bulk_modulus_gpa": 18.058, "shear_modulus_gpa": 10.302, "electronic_dielectric_constant": 6.564, "hse06_gap_between_levels_at_gamma_ev": 1.552, "failures": [], "structure_from_the_learned_potential": {"cubic_cell_side_angstrom": 14.078, "positions_angstrom": {"Ge": [[0.974, 10.45, 13.151], [10.189, 3.481, 0.887], [12.06, 12.577, 11.835], [13.462, 2.106, 2.042], [0.809, 2.638, 8.546], [2.544, 11.508, 0.692], [3.059, 1.985, 9.461], [6.682, 6.768, 8.75], [4.927, 10.646, 0.355], [4.77, 13.015, 11.465], [3.457, 13.71, 9.571], [0.445, 7.155, 1.313], [5.624, 9.891, 9.939], [13.088, 1.514, 13.769], [7.255, 11.724, 5.333], [11.742, 3.5, 12.947], [8.315, 7.633, 5.318]], "Se": [[9.228, 11.0, 4.006], [14.024, 4.297, 10.046], [2.937, 7.892, 4.929], [13.663, 0.437, 9.086], [10.643, 2.649, 10.988], [6.305, 12.768, 0.564], [7.238, 5.251, 11.155], [13.202, 10.613, 0.761], [7.299, 0.505, 4.707], [10.611, 13.15, 9.928], [2.068, 2.329, 11.82], [12.813, 9.881, 4.775], [8.076, 8.659, 10.096], [11.387, 3.434, 7.57], [11.319, 12.923, 6.277], [7.169, 3.934, 3.539], [4.067, 10.757, 11.774], [8.632, 5.291, 0.737], [11.048, 6.23, 10.189], [5.761, 2.095, 13.415], [4.855, 5.005, 6.363], [13.078, 10.535, 8.57], [2.975, 7.903, 1.014], [0.287, 0.381, 3.367], [7.015, 12.691, 10.685], [5.85, 6.877, 3.216], [4.773, 3.538, 9.957], [8.574, 5.482, 6.709], [5.221, 10.281, 3.166], [2.839, 10.104, 7.77], [0.662, 5.477, 3.651], [3.089, 2.966, 2.557], [0.7, 4.949, 0.146], [8.745, 1.555, 1.313], [6.362, 7.884, 13.346], [4.46, 1.531, 6.76], [4.1, 13.838, 3.7], [3.899, 5.237, 13.139], [10.49, 2.101, 4.557], [1.222, 12.825, 6.225], [11.111, 6.74, 3.963], [0.901, 3.519, 6.375], [13.364, 6.841, 7.095], [7.87, 1.237, 8.343], [13.302, 7.585, 12.726], [6.245, 8.535, 6.586], [10.23, 8.915, 6.937], [1.637, 11.024, 2.916], [4.448, 7.51, 10.098], [10.284, 8.497, 0.809], [8.146, 11.562, 7.597], [10.964, 10.439, 11.836], [11.341, 13.951, 13.657]], "Si": [[1.039, 0.46, 12.972], [12.131, 12.63, 8.383], [12.522, 4.962, 4.152], [1.036, 11.47, 8.063], [8.082, 7.289, 11.945], [3.525, 11.626, 3.953], [5.011, 7.041, 5.339], [4.657, 13.417, 7.545], [4.01, 8.28, 2.946], [11.772, 4.129, 9.688], [4.808, 14.076, 13.617], [10.853, 10.767, 5.55], [11.97, 7.967, 5.677], [6.868, 13.218, 8.456], [6.947, 4.165, 5.81], [2.386, 0.76, 2.541], [0.429, 12.526, 11.898], [6.742, 1.893, 6.501], [11.572, 3.247, 2.896], [3.322, 11.855, 6.292], [11.936, 9.334, 13.558], [5.381, 6.44, 11.907], [1.031, 3.824, 2.057], [1.234, 12.97, 9.773], [8.486, 2.063, 3.501], [12.974, 4.647, 6.422], [4.239, 3.206, 12.167], [2.639, 13.89, 0.453], [11.67, 5.949, 12.404], [9.774, 6.77, 13.505]]}}, "structure_relaxed_by_dft": {"cubic_cell_side_angstrom": 14.114, "positions_angstrom": {"Ge": [[0.976, 10.454, 13.194], [10.296, 3.537, 0.893], [12.082, 12.579, 11.866], [13.529, 2.09, 2.066], [0.619, 2.895, 8.743], [2.563, 11.494, 0.709], [2.96, 2.232, 9.427], [6.717, 6.791, 8.834], [4.931, 10.639, 0.354], [4.635, 13.147, 11.42], [3.272, 13.933, 9.542], [0.385, 7.15, 1.345], [5.474, 9.901, 9.948], [13.169, 1.501, 13.821], [7.156, 11.832, 5.283], [11.914, 3.558, 13.005], [8.347, 7.548, 5.345]], "Se": [[9.081, 10.99, 3.992], [0.124, 4.939, 10.108], [2.947, 7.918, 4.938], [13.604, 0.137, 8.746], [11.124, 2.625, 10.937], [6.298, 12.752, 0.471], [7.281, 5.293, 11.197], [13.275, 10.64, 0.846], [7.307, 0.568, 4.58], [10.57, 12.928, 9.967], [2.028, 2.386, 11.888], [12.675, 9.939, 4.675], [8.044, 8.701, 10.119], [11.665, 3.617, 7.651], [11.151, 12.816, 6.396], [7.337, 4.053, 3.58], [4.018, 10.838, 11.807], [8.65, 5.276, 0.688], [10.918, 6.26, 10.301], [5.618, 2.087, 13.738], [4.88, 4.971, 6.322], [13.152, 10.363, 8.543], [2.893, 7.911, 1.014], [0.303, 0.366, 3.414], [6.906, 12.808, 10.7], [5.776, 6.84, 3.155], [5.116, 3.106, 10.161], [8.644, 5.442, 6.833], [5.246, 10.273, 3.113], [2.966, 10.081, 7.809], [0.732, 5.52, 3.605], [3.09, 2.944, 2.566], [0.675, 4.958, 0.128], [8.866, 1.619, 1.321], [6.347, 7.928, 13.358], [4.479, 1.56, 6.709], [4.105, 13.859, 3.705], [3.907, 5.205, 13.126], [10.585, 2.111, 4.602], [1.249, 12.677, 6.228], [11.158, 6.69, 3.957], [1.169, 3.878, 6.567], [13.456, 7.03, 7.028], [7.923, 1.186, 8.243], [13.344, 7.622, 12.789], [6.264, 8.494, 6.567], [10.161, 8.872, 6.891], [1.666, 11.024, 2.956], [4.41, 7.487, 10.129], [10.313, 8.494, 0.895], [7.936, 11.551, 7.574], [10.979, 10.446, 12.002], [11.382, 14.016, 13.674]], "Si": [[1.066, 0.454, 12.951], [12.158, 12.46, 8.438], [12.65, 4.994, 4.195], [1.074, 11.367, 8.103], [8.101, 7.337, 11.981], [3.579, 11.628, 3.95], [5.014, 7.017, 5.308], [4.569, 13.509, 7.579], [3.976, 8.283, 2.926], [12.083, 4.358, 9.775], [4.751, 14.078, 13.654], [10.72, 10.758, 5.528], [11.963, 8.008, 5.641], [6.775, 13.29, 8.471], [7.014, 4.191, 5.851], [2.392, 0.732, 2.535], [0.415, 12.533, 11.917], [6.757, 1.878, 6.439], [11.661, 3.276, 2.948], [3.393, 11.835, 6.3], [11.989, 9.351, 13.705], [5.392, 6.426, 11.929], [1.051, 3.823, 2.039], [1.125, 12.953, 9.749], [8.595, 2.14, 3.514], [13.227, 4.785, 6.446], [4.269, 3.12, 12.253], [2.592, 13.877, 0.456], [11.69, 6.022, 12.465], [9.789, 6.821, 13.572]]}}, "run_times": ["melt and quench on a learned NEP in LAMMPS, and an anneal on PET-MAD-S 1.6, 6 runs (100 atoms): 1,496 to 1,536 s each on 4 vCPUs (AMD EPYC).", "r²SCAN+rVV10 relaxation in VASP, 6 runs (100 atoms): 563 to 1,975 s each on 16 vCPUs (AMD EPYC).", "r²SCAN response to a field in VASP, 4 runs (100 atoms): 977 to 2,555 s each on 16 vCPUs (AMD EPYC, Intel Xeon).", "r²SCAN+rVV10 force constants in VASP, 4 runs (100 atoms): 397 to 1,059 s each on 16 vCPUs (AMD EPYC).", "r²SCAN+rVV10 elastic constants in VASP, 6 runs (100 atoms): 877 to 1,376 s each on 16 vCPUs (AMD EPYC).", "HSE06 levels in VASP, 4 runs (100 atoms): 88 to 185 s each on 16 vCPUs (AMD EPYC, Intel Xeon).", "r²SCAN optical spectrum in VASP, 4 runs (100 atoms): 424 to 729 s each on 16 vCPUs (AMD EPYC)."]}